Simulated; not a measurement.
{"formula": "CrTiTe4", "space_group": "C2/m", "property": "relaxed structure and formation energy", "method": {"name": "r²SCAN+rVV10", "program": "dft", "known_error": "On layered crystals in our tests, it missed measured formation enthalpies by 0.08 eV per atom and volumes by 1.9% on average. Its competing phases and elements may have used one too. Put on one zero, their energies agreed within 0.13 meV per atom in nine of ten, but about one magnetic run in fifty ended in another state."}, "notes": ["A learned potential took the relaxation's first steps, and DFT finished it. No distortion of lower symmetry was looked for, except any that an order of spins or orbitals brings, so the crystal may be unstable against one.", "The values with spin–orbit coupling rest on a further run, with no atom moved and the spins started along c. All the others leave it out.", "The hull is built from a list of measured and predicted phases of these elements, in the same method. Most of those were relaxed by a learned potential and then loosely by DFT, which in a few left the potential's cell as it was.", "In our tests the cohesive energies of 22 transition metals missed by 0.4 eV per atom on average, and a compound carries its elements' errors in proportion.", "The states at the Fermi level are averaged over about 0.1 eV.", "A label such as Te1 counts that element's sites, in the structure's order.", "The formation energy is relative to antiferromagnetic bcc Cr, ω-Ti (lower in r²SCAN+rVV10 than its usual form) and trigonal Te.", "Our list of phases has no other structure of this formula, so none was compared.", "r²SCAN+rVV10 can give a metal moments that are too large, or that the real one lacks, and can choose the wrong order."], "caution": "Some of these results are doubtful; see the notes after them.", "structure": {"cell": {"a": 14.469, "b": 3.809, "c": 6.501, "beta": 116.09}, "sites": [["Cr", "2a", 0, 0, 0], ["Ti", "2d", 0, 0.5, 0.5], ["Te", "4i", 0.1283, 0, 0.457], ["Te", "4i", 0.3741, 0, 0.0374]], "relaxed_in": "r²SCAN+rVV10", "before_relaxation": {"source": "a calculated one from the Alexandria database", "space_group": "C2/m", "cell": {"a": 14.947, "b": 3.793, "c": 6.4, "beta": 114.59}, "sites": [["Cr", "2a", 0, 0, 0], ["Ti", "2d", 0, 0.5, 0.5], ["Te", "4i", 0.126, 0, 0.4539], ["Te", "4i", 0.377, 0, 0.0378]]}}, "values": {"formation_energy_eV_per_atom": -0.593, "energy_above_hull_meV_per_atom": 14, "cohesive_energy_eV_per_atom": 3.71, "band_gap_eV": 0.0, "states_at_fermi_level_per_eV_per_atom": 0.35, "unenhanced_sommerfeld_coefficient_mJ_per_K2_per_mol_of_atoms": 0.83, "density_g_per_cm3": 6.3, "volume_Å3_per_atom": 26.81, "magnetic_order": "ferromagnetic", "kind_of_order_is_decided_in_this_method": false, "net_moment_μB_per_formula_unit": 2.65, "formation_energy_with_spin_orbit_eV_per_atom": -0.595, "band_gap_with_spin_orbit_eV": 0.0, "states_at_fermi_level_with_spin_orbit_per_eV_per_atom": 0.34, "dimensions_of_bonding": 2, "is_polar": false, "nearest_neighbours_Å": {"Cr–Te": 2.72, "Ti–Te": 2.75}, "neighbours": {"Cr": "6 Te at 2.72 Å [CrTe₆ octahedron, angles 86 to 94°]", "Ti": "6 Te (2 at 2.75 and 4 at 2.76 Å) [TiTe₆ octahedron]", "Te1": "1 Cr at 2.72 Å and 2 Ti at 2.76 Å", "Te2": "2 Cr at 2.72 Å and 1 Ti at 2.75 Å"}, "shortest_distances_of_other_pairs_Å": {"Cr–Ti": 3.77, "Cr–Cr": 3.81, "Ti–Ti": 3.81}, "lowest_mixture_of_other_formulas": [{"formula": "TiTe2", "space_group": "P-3m1", "share_of_atoms": 0.5, "formation_energy_eV_per_atom": -0.83, "structure_is_from": "the Materials Project"}, {"formula": "Cr5Te8", "space_group": "C2/m", "share_of_atoms": 0.433, "formation_energy_eV_per_atom": -0.442, "structure_is_from": "the Materials Project"}, {"formula": "Te", "share_of_atoms": 0.067}], "energy_above_that_mixture_meV_per_atom": 14}, "notes_on_the_results": {"notes": ["Through its 6 Te, Cr shares edges with 2 Cr and 4 Ti. Through its 6 Te, Ti shares edges with 4 Cr and 2 Ti.", "The strongest bonds, judged by their lengths, form layers, and the shortest contact between those is Te–Te at 3.82 Å.", "The relaxed crystal is itself among the listed phases, one from Alexandria.", "The magnetic order is undecided, since the lowest states are too close to rank with confidence."]}, "run_times": {"relaxation_and_ground_state": ["The learned potential PET-OMat, first guess at the structure, which DFT may not use (6 atoms): 18 s on 4 vCPUs (AMD EPYC).", "r²SCAN+rVV10 single point, 2 runs (6 atoms): 13 s (60 k-points, spin-polarised) and 16 s (288 k-points, light settings) on 4 vCPUs (AMD EPYC).", "r²SCAN+rVV10 single point, 9 runs (spin-polarised, light settings): from 8 s (6 atoms, 324 k-points) to 48 s (24 atoms, 72 k-points) on 16 vCPUs (AMD EPYC), summing to 3.1 min.", "r²SCAN+rVV10 relaxation, 5 runs (spin-polarised): from 21 s (6 atoms, 240 k-points, 2 steps) to 51 s (12 atoms, 320 k-points, 4 steps) on 16 vCPUs (AMD EPYC), summing to 2.9 min.", "r²SCAN+rVV10 single point with band energies (6 atoms, 640 k-points, bands at 375 k-points, spin-polarised): 26 s on 16 vCPUs (AMD EPYC).", "r²SCAN+rVV10 single point with density of states (6 atoms, 135 k-points, 1,080-point k-mesh for the density of states, spin-polarised): 18 s on 16 vCPUs (AMD EPYC).", "r²SCAN+rVV10+SOC single point with density of states (6 atoms, 135 k-points, 1,080-point k-mesh for the density of states): 1.8 min on 16 vCPUs (AMD EPYC).", "Together these used 2.3 vCPU-hours."]}}